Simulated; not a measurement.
{"formula": "Cu2SnS3", "space_group": "Imm2", "property": "Mössbauer parameters", "of": {"nucleus": "119Sn"}, "method": {"name": "r²SCAN", "program": "dft", "known_error": "In our tests its isomer shifts missed 27 measured ones by 0.12 mm/s on average, and its splittings were typically a quarter off, and too large for tin(II)."}, "notes": ["The parameters are for atoms at rest. Velocities are for the γ ray of 23.87 keV. The splitting has the sign of eQVzz, for the excited level's tabulated quadrupole moment Q of −132 mb (Stone, IAEA, INDC(NDS)-0833, 2021).", "The isomer shift is against CaSnO₃ or SnO₂, from the density at the nucleus by a straight line that is fitted to the measured shifts of 27 sites. How well it ranks similar crystals hasn't been tested.", "Spin–orbit coupling is left out, which can move the gradients at and beside Sn. In our tests it moved some heavy elements' by next to nothing, and Bi's in Bi₂Se₃ by over half.", "The remaining notes are on the crystal's structure and ground state.", "r²SCAN puts Cu's and Ag's filled d levels too high, so such a compound's gap is typically 0.6 to 1.1 eV too narrow, and can close."], "structure": {"cell": {"a": 3.877, "b": 11.489, "c": 5.384}, "sites": [["Cu", "4d", 0, 0.3289, 0], ["Sn", "2a", 0, 0, 0.0295], ["S", "2b", 0, 0.5, 0.2325], ["S", "4d", 0, 0.1761, 0.2736]], "relaxed_in": "r²SCAN", "starting_structure": "a calculated one from the Alexandria database"}, "values": {"sites": {"Sn": {"isomer_shift_mm_per_s": 1.81, "quadrupole_splitting_mm_per_s": 0.87, "Vzz_1e21_V_per_m2": -10.0, "asymmetry": 0.55, "Vzz_axis": "along b"}}}, "ground_state": {"method": "r²SCAN", "program": "dft", "energy_above_hull_meV_per_atom": 19, "magnetic_order": "none"}, "notes_on_the_results": {"notes": ["By Löwdin's projections, Sn's valence shell holds 1.30 s and 1.95 p electrons, of which the p orbital along the axis of Vzz holds 0.67 electrons, and the two across it 0.64 each on average. These counts move charge from anions to cations, so they compare only between sites with like neighbours, and to about 0.03 electron. In our tests an imbalance of under 0.2 electron followed the gradient poorly. In a few test crystals an s electron was worth about +3.6 mm/s of shift, and a p electron −0.4."]}, "run_times": {"this_property": ["r²SCAN single point with electric field gradients (6 atoms, 3,087 k-points): 17 s on 16 vCPUs (AMD EPYC).", "r²SCAN single point with electric field gradients (6 atoms, 1,536 k-points): 36 s on 4 vCPUs (AMD EPYC).", "r²SCAN single point (6 atoms, 960 k-points): 31 s on 4 vCPUs (AMD EPYC).", "Together these used 9.0 vCPU-minutes."]}}